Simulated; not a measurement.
{"property": "formation energy and charge levels of a defect in a 2D semiconductor or insulator", "host": "monolayer GaTe (GaSe type)", "formula": "GaTe", "defect": "Cd on a site of Ga", "symbol": "Cd_Ga", "series": ["Atoms on a site of Ga, in monolayer GaTe, with what is put in changing", "Monolayers with Cd on the site of a cation, with the host changing"], "method": "Plane-wave PAW DFT in our DFT code, on a free-standing monolayer that repeats only in its plane, with no symmetry and no vibrations. r²SCAN+rVV10 made 57 rough relaxations in a cell of 36 sites at one k-point, from different sites, remade bonds, random moves and net spins, and from the lowest neutral shapes among 120 relaxations in a learned potential. The search had no starts from the learned potential PET-MAD. In 3,051 other cases its starts gave a neutral form over 0.1 eV (4% of a typical gap) below the other first starts' in 1.0%, and such a form of another defect in 2.4%. That test covered only neutral states. r²SCAN+rVV10 relaxed the lowest few at each charge in the main cell of 144 sites at Γ, and HSE06, which has no dispersion here, relaxed the lowest few of those, and each charge's shape at the next. r²SCAN+rVV10 also tried HSE06's lowest. rev-vdW-DF2 relaxed only r²SCAN+rVV10's lowest, or failing that HSE06's. Each of these three functionals has its own lattice, which is held. Forces were brought under 0.025 eV/Å. The charges from −2 to +2 were tried. The screened hybrid is a single point on HSE06's structure. It is r²SCAN with a share of exact exchange that follows the sheet's calculated screening, from 11% at short range to 100% at long range. Spin–orbit coupling is only in the values that name it, which are single points with any moment along the normal. Each listed charge's lowest state in the main cell was tested by our DFT code's search for lower electronic states. A charged cell is corrected to a lone defect by our own form of the dielectric-slab correction (after Komsa and others, Phys. Rev. X 4, 031044), with r²SCAN+rVV10's static polarisabilities and the far atoms' potentials.", "lab_check_and_known_error": "This kind missed its lab check for levels, sites and ionisation energies, and passed it for the type of doping. The levels were measured by tunnelling in Mo and W dichalcogenides on substrates, while these sheets are free, and are themselves uncertain by 0.1 to 0.35 eV. With spin–orbit shifts added, HSE06's one-electron levels missed 21 measured depths by 0.30 eV on average (14% of the gap, against a mark of 10%), mostly by being shallower, and ordered 87% of clearly different pairs rightly. Its charge transition levels missed 12 by 0.29 eV (15%), the screened hybrid's by 0.27 (14%), and both ordered only 55% rightly. HSE06 had the measured type of doping in 24 of 26 cases, and the site, shape or spin in 10 of 14, some of them measured on thicker crystals, and two hosts' ionisation energies missed by 3% on average. Before doubtful measurements were set aside those were 25 of 29, 10 of 15 and, for three hosts, 6%. No formation energy was checked against a measurement. In r²SCAN+rVV10, and mostly in Mo and W dichalcogenides, a cell about twice as large moved formation energies and levels by 0.02 eV on average (under 1% of the mean energy or gap), though a shallow carrier's can move by 0.2. In that functional VASP repeated 49 formation energies to 0.02 eV on average (0.7% of their mean size), and 99 levels to under 0.01 eV (0.3% of the gap). In 59 cases from across this kind, a search with three times the starts found an HSE06 state that was over 0.1 eV lower (4% of a typical gap) at 10 of 195 charges, by up to 0.85 eV, though at none in a Mo or W dichalcogenide.", "definitions": "A defect counts as named while its guests stay near their sites and no other atom leaves its own by most of a bond. Other defects of the same atoms, such as swaps, weren't searched in full. Charge transition levels are thermodynamic, between the lowest shapes and spins found at each charge, and include the weakly screened energy of charging a sheet in vacuum. Of the band gaps, only the screened hybrid's and G₀W₀'s have that energy too, so a level just beyond another method's edge (a negative depth) can be inside a free sheet's gap. The screened hybrid's depths can be a few tenths of an eV too large, as its gap is mostly wider than G₀W₀'s and lacks spin–orbit coupling. A substrate or a dielectric would narrow the gap, and make donors and acceptors shallower. A carrier spreads over the cell if its mean weight on the outer half of the atoms is over 60% of that on all. A charge that is only such a carrier isn't counted, and a method that doesn't hold a charge has no value for its levels. A defect that is positive at mid-gap acts as a donor, and one that is negative as an acceptor, while a neutral one may still be a deep trap. There two charges are given where a level lies within 0.1 eV, and a neutral defect's spread carrier counts as given up. The screening length is 2π times the in-plane polarisability. One-electron levels are Kohn–Sham eigenvalues above that method's valence band, aligned by the far atoms with no charge correction. They're among the ten bands on either side of the last filled one, less those that spread over the cell. Without spin or spin–orbit coupling each holds two electrons. HSE06's solid reservoirs have r²SCAN+rVV10's cells, which are scaled to its own minimum unless they hold layers, chains or molecules. In a limit that is rich in one of the host's elements, the monolayer sets the other's, and no further compound is considered. A method in which the monolayer is unstable against its elements has no such limits. Heights count from the bent sheet, and nearest atoms are in Å from the defect's middle, with z along the normal. Moments are Hirshfeld's. A small v is a vacancy.", "notes": ["Cd_Ga(+1) is counted, in r²SCAN+rVV10 and the runs that start from it, with another shape. There: One Cd lies 0.11 Å outwards from a site of Ga, with 1 Ga at 2.74 Å and 3 Te at 2.76 Å.", "At the charge +2, r²SCAN+rVV10 didn't hold a further hole at the defect.", "At the charge -2, r²SCAN+rVV10 didn't hold a further electron at the defect."], "host_values": {"lattice_constants_Å": {"HSE06": [4.091], "r²SCAN+rVV10": [4.064], "rev-vdW-DF2": [4.107]}, "bonds_in_HSE06_Å": {"Ga–Ga": [2.45], "Ga–Te": [2.67]}, "band_gap_eV": {"HSE06": 2.17, "screened hybrid": 2.83, "r²SCAN+rVV10": 1.85, "rev-vdW-DF2": 1.45, "r²SCAN+rVV10 with spin–orbit coupling": 1.71, "G₀W₀ from r²SCAN, on HSE06's structure": 2.87}, "valence_band_from_the_vacuum_eV": {"HSE06": -5.73, "screened hybrid": -6.09, "r²SCAN+rVV10": -5.54, "rev-vdW-DF2": -5.5, "r²SCAN+rVV10 with spin–orbit coupling": -5.41}, "static_screening_length_in_r²SCAN+rVV10_Å": 44.5, "carriers_trapped_by_the_perfect_sheet": {"about": "In the same cells and methods, the sheet with no defect was searched for a pair of holes or of electrons that traps itself, from joined atoms and broken bonds, and in HSE06 for a single carrier, from a few distortions. A positive depth means that they are lower trapped than in the band, and a negative one that the state is metastable. No barrier to trapping was calculated, and none of this was checked against a measurement.", "states": [{"carriers": "a hole", "structure_in_HSE06": "No bond is made or broken. The largest moment is 0.07 μB, on Te.", "transition": "(+1/0)", "above_the_valence_band_eV": {"HSE06": -0.29, "screened hybrid": 0.07}}]}, "formation_energy_eV_per_formula_unit": {"HSE06": -0.93, "r²SCAN+rVV10": -0.72, "rev-vdW-DF2": -0.58}}, "formation_energy_when_neutral_eV": {"from hcp Cd and solid Ga (Cmce)": {"HSE06": 0.97, "r²SCAN+rVV10": 0.93, "rev-vdW-DF2": 0.85}, "on the two limits": "They are lower bounds, since a guest's own compounds with the host's elements may form first, which can raise them by several eV.", "Ga-rich, with Cd from hcp Cd": {"HSE06": 0.97, "r²SCAN+rVV10": 0.93, "rev-vdW-DF2": 0.85}, "Te-rich, with Cd from hcp Cd": {"HSE06": 0.04, "r²SCAN+rVV10": 0.21, "rev-vdW-DF2": 0.28}}, "charge_with_the_Fermi_level_at_mid_gap": {"HSE06": "-1", "screened hybrid": "-1", "r²SCAN+rVV10": "-1", "rev-vdW-DF2": "-1"}, "charges_stable_within_the_gap": {"HSE06": [1, 0, -1], "screened hybrid": [1, 0, -1]}, "charge_transition_levels": [{"transition": "(+1/0)", "caution": "Some of these results are doubtful; see the notes after them.", "from_the_vacuum_eV": {"HSE06": -5.57, "screened hybrid": -5.77, "r²SCAN+rVV10": -5.68, "rev-vdW-DF2": -5.63, "r²SCAN+rVV10 with spin–orbit coupling": -5.64}, "above_the_valence_band_eV": {"HSE06": 0.15, "screened hybrid": 0.32, "r²SCAN+rVV10": -0.15, "rev-vdW-DF2": -0.13, "r²SCAN+rVV10 with spin–orbit coupling": -0.23}, "below_the_conduction_band_eV": {"HSE06": 2.02, "screened hybrid": 2.51, "r²SCAN+rVV10": 1.99, "rev-vdW-DF2": 1.59, "r²SCAN+rVV10 with spin–orbit coupling": 1.94}, "notes_on_the_results": {"caution": ["At the charge +1, r²SCAN+rVV10 has another shape or spin than HSE06, and rev-vdW-DF2 starts from that."]}}, {"transition": "(0/-1)", "from_the_vacuum_eV": {"HSE06": -4.93, "screened hybrid": -4.93, "r²SCAN+rVV10": -4.88, "rev-vdW-DF2": -4.92, "r²SCAN+rVV10 with spin–orbit coupling": -4.85}, "above_the_valence_band_eV": {"HSE06": 0.79, "screened hybrid": 1.16, "r²SCAN+rVV10": 0.66, "rev-vdW-DF2": 0.58, "r²SCAN+rVV10 with spin–orbit coupling": 0.56}, "below_the_conduction_band_eV": {"HSE06": 1.38, "screened hybrid": 1.68, "r²SCAN+rVV10": 1.19, "rev-vdW-DF2": 0.87, "r²SCAN+rVV10 with spin–orbit coupling": 1.15}}], "agreement_of_the_methods": "HSE06, r²SCAN+rVV10 and rev-vdW-DF2 agree on the sign of the formation energy from the elements, and span 0.12 eV, or 12% of the largest. HSE06, screened hybrid, r²SCAN+rVV10 and rev-vdW-DF2 agree on its charge at mid-gap. From the vacuum, the 4 functionals' (+1/0) levels span 0.20 eV, or 9% of HSE06's gap. From the vacuum, the 4 functionals' (0/-1) levels span 0.05 eV, or 2% of HSE06's gap.", "states": [{"charge": 1, "method": "HSE06", "net_spin_μB": 0, "structure": "One Cd lies 0.95 Å outwards from a site of Ga, with 3 Te at 2.72 Å. From it, that site's other neighbours are 1 Ga at 4.19 Å.", "Bader_charges_e": ["Cd +0.53"], "one_electron_levels_in_the_gap_eV": {"HSE06": ["1.69: empty, 46% on Ga, 46% on Te, 8% on Cd", "2.12: empty, 49% on Te, 46% on Ga"], "r²SCAN+rVV10 with spin–orbit coupling": ["0.20 (×2): empty"]}, "charge_correction_eV": 0.67, "nearest_atoms": ["Cd 0.00 0.00 2.20", "Te 0.00 2.68 2.66", "Te 2.32 -1.34 2.66", "Te -2.32 -1.34 2.66", "Ga 0.00 0.00 -1.99"]}, {"charge": 0, "method": "HSE06", "net_spin_μB": 1, "structure": "One Cd lies 0.15 Å outwards from a site of Ga, with 1 Ga at 2.73 Å and 3 Te at 2.79 Å.", "largest_moments_μB": ["Ga 0.21", "Cd 0.14", "Te 0.11", "Te 0.11", "Te 0.11", "Te 0.06", "Te 0.06"], "Bader_charges_e": ["Cd +0.43"], "one_electron_levels_in_the_gap_eV": {"HSE06": ["0.10: up, filled, 61% on Te, 32% on Ga, 7% on Cd", "0.79: down, empty, 54% on Te, 32% on Ga, 14% on Cd"], "r²SCAN+rVV10 with spin–orbit coupling": ["0.06: filled", "0.37: empty"]}, "nearest_atoms": ["Cd 0.00 0.00 1.43", "Ga 0.00 0.00 -1.30", "Te 0.00 2.55 2.58", "Te 2.20 -1.27 2.58", "Te -2.20 -1.27 2.58", "Ga -2.05 3.59 1.29", "Ga 2.08 -3.57 1.29", "Ga 4.13 -0.02 1.29", "Ga 2.05 3.59 1.29", "Ga -4.13 -0.02 1.29", "Ga -2.08 -3.57 1.29"]}, {"charge": -1, "method": "HSE06", "net_spin_μB": 0, "structure": "One Cd lies 0.11 Å outwards from a site of Ga, with 1 Ga at 2.57 Å and 3 Te at 2.85 Å.", "Bader_charges_e": ["Cd +0.41"], "one_electron_levels_in_the_gap_eV": {"HSE06": ["0.00 (×2): filled, 63% on Te, 37% on Ga", "0.26: filled, 59% on Te, 31% on Ga, 10% on Cd"], "r²SCAN+rVV10 with spin–orbit coupling": ["0.20 (×2): filled"]}, "charge_correction_eV": 0.66, "nearest_atoms": ["Cd 0.00 0.00 1.39", "Ga 0.00 0.00 -1.17", "Te 0.00 2.53 2.70", "Te 2.19 -1.27 2.70", "Te -2.19 -1.27 2.69", "Ga -1.99 3.54 1.29", "Ga 2.07 -3.49 1.29", "Ga 4.06 -0.05 1.29", "Ga 1.98 3.54 1.29", "Ga -4.06 -0.05 1.29", "Ga -2.07 -3.49 1.29"]}], "run_times": ["r²SCAN+rVV10 single point in our DFT code (36 atoms): 15 s on 4 vCPUs (AMD EPYC).", "r²SCAN+rVV10 rough relaxations of the search, up to eight in turn, in our DFT code, 14 runs (36 atoms): 27 to 1,165 s each on 4 vCPUs (AMD EPYC 9755).", "relaxations with a learned potential, and not DFT (36 atoms): 3 s on one shared H100.", "r²SCAN+rVV10 single point in our DFT code, 5 runs (144 atoms): 76 to 376 s each on 16 vCPUs (AMD EPYC, AMD EPYC 9755, Intel Xeon 6975P-C).", "r²SCAN+rVV10 relaxation in our DFT code, 6 runs (144 atoms): 253 to 683 s each on 16 vCPUs (AMD EPYC 9755, Intel Xeon 6975P-C).", "HSE06 single point in our DFT code (144 atoms): 19 s on one H200.", "HSE06 relaxation in our DFT code, 8 runs (144 atoms): 17 to 34 s each on one H100.", "HSE06 search for a lower electronic state in our DFT code, 3 runs (144 atoms): 50 to 58 s each on one H100.", "r²SCAN+rVV10 search for a lower electronic state in our DFT code, in which at least one calculation stopped for want of memory (144 atoms): 347 s on 16 vCPUs (AMD EPYC 9755).", "r²SCAN+rVV10 search for a lower electronic state in our DFT code (144 atoms): 26 s on one H100.", "screened hybrid single point in our DFT code (144 atoms): 62 s on one H200.", "screened hybrid single point with a search for a lower electronic state in our DFT code, 3 runs (144 atoms): 73 to 168 s each on one H100.", "rev-vdW-DF2 single point in our DFT code (144 atoms): 58 s on 16 vCPUs (AMD EPYC).", "rev-vdW-DF2 relaxation with a search for a lower electronic state in our DFT code, 3 runs (144 atoms): 219 to 503 s each on 16 vCPUs (AMD EPYC 9755).", "r²SCAN+rVV10 spin–orbit single point in our DFT code (144 atoms): 23 s on one H200.", "r²SCAN+rVV10 spin–orbit single point with a search for a lower electronic state in our DFT code, 3 runs (144 atoms): 18 to 71 s each on one H100.", "r²SCAN+rVV10 search for a lower electronic state in our DFT code, 2 runs (144 atoms): 454 to 814 s each on 16 vCPUs (AMD EPYC 9755)."]}